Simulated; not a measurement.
{"formula": "ScCu4In", "space_group": "F-43m", "property": "surface energy and work function", "of": {"face": "(1 1 1)", "terminations": ["In, with Cu at 0.51 Å beneath it as cut", "3 Cu, with Sc at 1.52 Å beneath it as cut"]}, "method": {"name": "r²SCAN on a slab", "program": "dft", "known_error": "In our r²SCAN tests, work functions were 0.2 eV too low on average and up to 0.7 (37 faces of 16 crystals), and five elements' mean surface energies within 21% of measurement; compounds' are untested."}, "notes": ["The surface stress is rough: in our test on one face of a metal, it went from 0.8 to 1.9 N/m with the mesh and the thickness.", "The cut breaks 28.2 Cu–In (2.91 Å), 14.1 Cu–Cu (2.48 Å), 14.1 Sc–Cu (2.91 Å) and 4.7 Sc–In (3.04 Å) bonds per nm², for the two new faces together.", "The slab's two sides differ, so its energy and stress are their means, and any pair of numbers is in the order of the terminations.", "The slab is bare and stoichiometric. A learned potential (PET-OMat) chose its cut and starting positions, from which r²SCAN relaxed it, with its middle held. A reconstruction may have been missed, and no other thickness was tried."], "values": {"mean_surface_energy_J_per_m2": 1.7, "work_function_eV": [4.8, 4.92], "mean_tensile_surface_stress_averaged_over_directions_N_per_m": 1.5, "outer_atoms_move_out_from_slab_middle_A": [{"In": -0.05}, {"Cu": -0.05}]}, "structure": {"cell": {"a": 7.014}, "sites": [["Sc", "4a", 0, 0, 0], ["Cu", "16e", 0.6252, 0.6252, 0.6252], ["In", "4c", 0.25, 0.25, 0.25]], "relaxed_in": "r²SCAN", "starting_structure": "a calculated one from the Materials Project", "slab": {"atoms": 24, "thickness_A": 16.2, "surface_cell": {"a": 4.96, "b": 4.96, "gamma": 120.0}}}, "ground_state": {"method": "r²SCAN", "program": "dft", "energy_above_hull_meV_per_atom": 0, "magnetic_order": "none"}, "notes_on_the_results": {"notes": ["Another cut of this face gives 1.76 J/m², as the mean of its two sides."]}, "run_times": {"this_property": ["The learned potential PET-OMat, first guess at the structure, which DFT may not use (6 atoms): 12 s on 4 vCPUs (AMD EPYC).", "The learned potential PET-OMat, screening and relaxations of candidate slabs, 3 runs (at most 112 atoms): from 34 s (1 face) to 1.7 min (7 faces) on 16 vCPUs, summing to 2.8 min.", "r²SCAN relaxation in a fixed cell, 6 runs (cell with vacuum, 4 steps): from 23 s (24 atoms, 64 k-points) to 63 s (30 atoms, 48 k-points) on 16 vCPUs, summing to 4.6 min.", "r²SCAN single point, 7 runs: from 29 s (24 atoms, 121 k-points, cell with vacuum) to 70 s (30 atoms, 88 k-points, cell with vacuum) on 16 vCPUs (AMD EPYC), summing to 5.5 min.", "r²SCAN single point, 3 runs (6 atoms): from 72 s (2,057 k-points) to 2.6 min (2,376 k-points) on 4 vCPUs (AMD EPYC), summing to 5.2 min.", "Together these used 3.8 vCPU-hours.", "These runs were for 6 cuts of its faces together."]}}